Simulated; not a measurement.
{"formula": "Rb2Cu3HgF12", "space_group": "C2/m", "property": "relaxed structure and formation energy", "method": {"name": "r²SCAN", "program": "dft", "known_error": "On oxides and halides in our tests, it missed measured formation enthalpies by 0.07 eV per atom and volumes by 1% on average. Its competing phases and elements may have used any of our builds. Put on one zero, their energies agreed within 0.13 meV per atom in nine of ten, but about one magnetic run in fifty ended in another state."}, "notes": ["A learned potential took the relaxation's first steps, and DFT finished it. No distortion of lower symmetry was looked for, except any that an order of spins or orbitals brings, so the crystal may be unstable against one.", "The values with spin–orbit coupling rest on a further run, with no atom moved and the spins started along c. All the others leave it out.", "The hull is built from a list of measured and predicted phases of these elements, in the same method. Most of those were relaxed by a learned potential and then loosely by DFT, which in a few left the potential's cell as it was.", "In our tests the cohesive energies of 22 transition metals missed by 0.4 eV per atom on average, and a compound carries its elements' errors in proportion.", "The states at the Fermi level are averaged over about 0.1 eV.", "A label such as Cu1 counts that element's sites, in the structure's order.", "The formation energy is relative to bcc Rb, fcc Cu, solid Hg and F₂ molecules.", "Our list of phases has no other structure of this formula, so none was compared.", "A non-collinear magnetic order, of which none was calculated, may be lower.", "Without a U, r²SCAN can turn an insulating oxide or halide with moments into a metal.", "r²SCAN can give a metal moments that are too large, or that the real one lacks, and can choose the wrong order."], "caution": "Some of these results are doubtful; see the notes after them.", "structure": {"cell": {"a": 12.227, "b": 7.414, "c": 7.085, "beta": 123.81}, "sites": [["Rb", "4i", 0.3843, 0, 0.1075], ["Cu", "2a", 0, 0, 0], ["Cu", "4f", 0.25, 0.25, 0.5], ["Hg", "2c", 0, 0, 0.5], ["F", "4i", 0.1112, 0, 0.8978], ["F", "4i", 0.3017, 0, 0.5864], ["F", "8j", 0.0982, 0.1923, 0.2111], ["F", "8j", 0.1472, 0.2373, 0.6233]], "relaxed_in": "r²SCAN", "before_relaxation": {"source": "a calculated one from the Alexandria database", "space_group": "R-3m", "cell": {"a": 7.451, "c": 17.624}, "sites": [["Rb", "6c", 0, 0, 0.3843], ["Cu", "9d", 0.5, 0, 0.5], ["Hg", "3a", 0, 0, 0], ["F", "18h", 0.1281, 0.8719, 0.1668], ["F", "18h", 0.1644, 0.8356, 0.9425]]}}, "values": {"formation_energy_eV_per_atom": -2.064, "energy_above_hull_meV_per_atom": 0, "cohesive_energy_eV_per_atom": 3.41, "band_gap_eV": 0.0, "states_at_fermi_level_per_eV_per_atom": 0.22, "unenhanced_sommerfeld_coefficient_mJ_per_K2_per_mol_of_atoms": 0.52, "density_g_per_cm3": 4.92, "volume_Å3_per_atom": 14.82, "magnetic_order": "ferrimagnetic", "kind_of_order_is_decided_in_this_method": false, "net_moment_μB_per_formula_unit": 1.52, "formation_energy_with_spin_orbit_eV_per_atom": -2.061, "band_gap_with_spin_orbit_eV": 0.0, "states_at_fermi_level_with_spin_orbit_per_eV_per_atom": 0.21, "dimensions_of_bonding": 3, "is_polar": false, "nearest_neighbours_Å": {"Cu–F": 1.86, "Hg–F": 2.31, "Rb–F": 2.8}, "neighbours": {"Rb": "9 F at 2.80 to 3.30 Å [2 more F at 3.49 Å]", "Cu1 and Cu2": "6 F at 1.86 to 1.94 Å [CuF₆ octahedron, angles 85 to 95°]", "Hg": "6 F (4 at 2.31 and 2 at 2.35 Å)", "F1 and F4": "1 Cu at 1.86 to 1.89 Å, 1 Hg at 2.31 to 2.35 Å (Cu–F–Hg 114 to 116°) and 1 Rb at 2.80 to 2.90 Å", "F2 and F3": "2 Cu at 1.89 to 1.94 Å (145° apart) and 2 Rb at 3.19 to 3.30 Å"}, "shortest_distances_of_other_pairs_Å": {"Cu–Hg": 3.54, "Cu–Cu": 3.64, "Rb–Rb": 3.89}, "lowest_mixture_of_other_formulas": [{"formula": "RbCu2F6", "space_group": "Fd-3m", "share_of_atoms": 0.5, "formation_energy_eV_per_atom": -2.114, "structure_is_from": "Alexandria"}, {"formula": "RbCuHgF6", "space_group": "Imma", "share_of_atoms": 0.5, "formation_energy_eV_per_atom": -2.013, "structure_is_from": "our own calculations"}], "energy_above_that_mixture_meV_per_atom": -1}, "notes_on_the_results": {"notes": ["The crystal's relaxation began in space group R-3m with 18 atoms in the primitive cell, and didn't keep that symmetry.", "Through its 6 F, each Cu shares corners with 4 Cu (Cu–F–Cu 145°) and 2 Hg. Through its 6 F, Hg shares corners with 6 Cu. That count leaves out Rb.", "The magnetic order is undecided, since the lowest states are too close to rank with confidence.", "Its Fermi level lies about 0.5 eV above a gap of about 0.4 eV, with 1 electron between them for every 18 atoms."]}, "run_times": {"relaxation_and_ground_state": ["The learned potential PET-MAD, first guess at the structure, which DFT may not use (18 atoms): 10 s on 4 vCPUs (AMD EPYC).", "r²SCAN single point, 3 runs (18 atoms): from 7 s (4×4×4 k-mesh, light settings) to 21 s (50 k-points, spin-polarised) on 4 vCPUs, summing to 38 s.", "r²SCAN single point, 10 runs (spin-polarised): from 11 s (18 atoms, 4×4×4 k-mesh, light settings) to 1.8 min (36 atoms, 200 k-points) on 16 vCPUs (Intel Xeon), summing to 5.1 min.", "r²SCAN relaxation, 3 runs (spin-polarised): from 28 s (18 atoms, 175 k-points, 6 steps) to 2.6 min (36 atoms, 108 k-points, 8 steps) on 16 vCPUs (Intel Xeon), summing to 4.5 min.", "r²SCAN single point with band energies, 2 runs (18 atoms, 400 k-points, spin-polarised): 53 s (bands at 26 k-points) and 86 s (bands at 258 k-points) on 16 vCPUs (Intel Xeon).", "r²SCAN single point with density of states (18 atoms, 4×4×4 k-mesh, 8×8×8 k-mesh for the density of states, spin-polarised): 26 s on 16 vCPUs (Intel Xeon).", "r²SCAN+SOC single point with density of states (18 atoms, 4×4×4 k-mesh, 8×8×8 k-mesh for the density of states): 1.7 min on 16 vCPUs (Intel Xeon).", "Together these used 3.8 vCPU-hours."]}}